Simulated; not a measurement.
{"material": "amorphous Y₂O₃", "defect": "Zr in place of Y", "method": "These results are calculated by density functional theory, in the hybrid HSE06 unless a key names another functional. The film is modelled by 6 periodic cells, with no surface, which were chosen from 12 for a low energy and a wide gap. First the learned potential PET-MAD-S 1.6 quenched them from the melt at about 600 K/ps, with springs to keep hot anions from pairing. r²SCAN then aged each by keeping whichever of over 100 local disturbances lowered it, and r²SCAN+rVV10 relaxed it to zero stress. Plain r²SCAN then relaxed its atoms once more. Each site is a random Y atom of a cell. The film only relaxes about the defect, and isn't melted or annealed with it, so an impurity that was there during growth may be bonded otherwise. Our plane-wave PAW DFT code relaxed each charge at fixed volume and spin, first in r²SCAN (500 eV) from distorted starts and from the neighbouring charges' structures, and then in HSE06 (450 eV) from the best of those, at the k-point (¼, ¼, ¼), with Γ too for the band edges. Spin–orbit coupling and zero-point motion are left out. Charged cells have Kumagai and Oba's correction, and vertical levels that of Gake et al., both in our own code, with the film's dielectric constants from perturbation theory in r²SCAN, at Γ in one to three of its cells.", "known_error": "In our tests, mostly on vacancies, H and main-group guests in oxides and nitrides, a site's thermodynamic level in HSE06 moved by 0.05 eV in VASP at the same structures (root mean square), by 0.2 in a cell four times as large, and by 0.2 with 60% more starts, which moved a mean of six sites by 0.1. Most hardly moved, and a few by 1 eV or more. Those starts moved HSE06's vertical levels by 0.4 eV, and formation energies in both HSE06 and r²SCAN by 0.2, apart from two sites in Si₃N₄. Where we compared them, HSE06's gaps of such cells lay from about 1.5 eV under measured ones (SiO₂ and AlN) to about 1 over (Nb₂O₅), so whether a level near an edge is in a real film's gap isn't settled.", "check_against_measurements": "In HSE06, eleven vertical levels in amorphous oxides were 0.9 eV from measured absorption, photoemission and detrapping energies (root mean square), which misses our bar of 0.6, though an absorption also has the attraction that these leave out. The error in a change was 1.2 eV, against 2.1 for predicting none. HSE06's thermodynamic levels in two silicate glasses failed against redox potentials in melts: under 80% of pairs were in order, and changes were worse than predicting none. A melt compensates each charge and these cells don't, and the errors follow the defect's charge, by about 1 eV for each unit.", "definitions": "A level is the Fermi level at which two relaxed charges are equal in energy, whatever barrier lies between them. A vertical level keeps the atoms of its first charge, and has no attraction between electron and hole. Each method's edges are its own highest filled and lowest empty levels of the same cell with nothing added. They can be tail states, and they and the film's own traps can lie on the miscoordinated atoms that a fast quench leaves. U is the level at which a charge gains an electron less that at which it loses one. It is given only at sites where every carrier is on or beside the defect, and the spin on the Zr changes in both steps with no bond between anions made or broken, so its mean needn't be the difference of the mean levels. A carrier counts as spread if under about half of it lies in a sphere of 15 atoms' volume. So small a cell can't hold a shallow, hydrogen-like state. A state with no unpaired electron is spin-restricted. Each method has its own state of each charge, which is the lowest that it found, except that one with a spread carrier has to be 0.7 eV lower to count, and one with a carrier trapped elsewhere 0.5 eV. Charges that weren't tried can be lower, as the film itself can trap further carriers. A bond is any contact within 0.45 Å of the covalent radii's sum that no third atom bridges at over 80°. Formation energies have the Fermi level at the method's own valence edge, and exchange atoms with ω-Zr and hcp Y. They leave out what the glass itself gained, where undoing the defect shows a gain. If the Zr held all the change, its formal valence would be the charge plus 3. An atom's spin or share is that in its Voronoi cell.", "charges_tried": ["+1", "0", "−1"], "site": "2 of 6", "place_angstrom": [9.95, 8.81, 4.38], "bonds_of_the_Y_that_was_there_in_r2scan": "O at 2.24, O at 2.25, O at 2.31, O at 2.32, O at 2.33, O at 2.51 Å", "the_host_cells_atoms_by_number_of_bonds_in_r2scan": {"O": {"3": 4, "4": 47, "5": 11, "6": 1}, "Y": {"5": 3, "6": 27, "7": 12}}, "structure_before_relaxing_made_from_the_r2scan_host": {"lattice_angstrom": [[11.455, 0.092, 0.089], [0.092, 11.572, -0.126], [0.09, -0.124, 11.455]], "positions_angstrom": {"O1": [4.15, 7.59, 1.45], "O2": [3.32, 0.15, 6.39], "O3": [8.5, 4.75, 6.51], "O4": [3.83, 10.41, 1.2], "O5": [8.92, -0.12, 9.25], "O6": [6.04, 8.79, 7.03], "O7": [9.26, 0.54, 0.74], "O8": [3.21, 8.21, 4.24], "O9": [7.37, 13.41, 3.68], "O10": [1.26, 9.61, 11.35], "O11": [6.5, 11.57, 6.21], "O12": [5.16, 11.05, 3.72], "O13": [8.3, 5.73, 9.24], "O14": [3.01, 2.7, 5.67], "O15": [9.29, 10.28, 6.3], "O16": [1.17, 6.9, 1.52], "O17": [6.45, 7.54, 3.89], "O18": [9.6, 9.3, 11.13], "O19": [0.4, 8.62, 5.49], "O20": [8.01, 2.88, 9.54], "O21": [9.29, 7.41, 6.0], "O22": [3.98, 9.68, 9.86], "O23": [5.86, 2.96, 6.08], "O24": [5.26, 3.22, 8.71], "O25": [3.63, 4.9, 2.21], "O26": [6.92, 2.19, 1.05], "O27": [11.32, 3.53, 6.54], "O28": [2.97, 9.13, 7.36], "O29": [8.6, 8.38, 8.49], "O30": [8.04, 9.95, 3.77], "O31": [5.69, 5.8, 7.68], "O32": [11.65, 6.33, 7.05], "O33": [6.07, 7.44, 9.97], "O34": [3.59, 5.32, 4.93], "O35": [9.76, 6.69, 3.42], "O36": [2.46, 3.6, 8.33], "O37": [0.7, 0.8, 0.2], "O38": [7.3, 8.3, 1.05], "O39": [4.67, 4.47, 11.12], "O40": [4.44, 2.32, 3.11], "O41": [-0.59, 4.27, 9.55], "O42": [10.25, 3.59, 0.99], "O43": [6.17, 0.18, 9.04], "O44": [7.22, 5.12, 11.94], "O45": [0.8, 5.19, 4.1], "O46": [1.7, 10.59, 3.31], "O47": [2.89, 6.92, 9.91], "O48": [2.9, 0.8, 9.14], "O49": [0.15, 7.43, 9.55], "O50": [6.61, 10.89, 0.46], "O51": [6.46, 4.93, 3.2], "O52": [9.55, 3.8, 3.85], "O53": [9.9, 0.8, 3.59], "O54": [0.5, 0.48, 5.97], "O55": [8.9, 1.73, 6.65], "O56": [0.16, 10.06, 8.44], "O57": [1.88, 4.11, 11.0], "O58": [9.65, 6.49, 0.62], "O59": [10.59, 9.57, 2.28], "O60": [4.03, 1.57, 0.29], "O61": [0.95, 2.18, 3.07], "O62": [2.92, 6.2, 7.37], "O63": [-0.2, 1.56, 8.88], "Y64": [9.75, 3.48, 7.99], "Y65": [6.03, 9.42, 4.78], "Y66": [4.6, 6.49, 3.45], "Y67": [7.4, 3.78, 4.8], "Y68": [0.33, 2.67, 10.79], "Y69": [7.76, 6.56, 2.3], "Y70": [6.23, 4.97, 9.73], "Y71": [1.9, -1.37, 5.56], "Y72": [1.86, 8.81, 9.34], "Y73": [5.47, 3.79, 1.54], "Y74": [1.27, 5.49, 8.82], "Y75": [7.63, 10.21, 7.83], "Y76": [5.14, 0.53, 1.92], "Y77": [10.67, 8.26, 7.6], "Y78": [8.28, 7.58, 10.51], "Y79": [7.5, 0.82, 10.76], "Y80": [4.35, 10.89, 8.0], "Y81": [6.79, 1.95, 7.79], "Y82": [10.51, 11.75, 7.42], "Y83": [4.1, 4.32, 6.89], "Y84": [-0.35, 5.28, 2.22], "Y85": [8.99, 4.65, -0.48], "Y86": [1.83, 1.78, 7.3], "Y87": [1.93, 6.74, 5.53], "Y88": [11.24, 8.05, 11.92], "Y89": [11.06, 2.31, 4.8], "Y90": [4.47, 7.55, 8.27], "Y91": [2.95, 5.94, 0.39], "Y92": [11.67, 0.2, 2.39], "Y93": [2.51, 8.91, 2.22], "Y94": [10.78, 11.05, 10.46], "Y95": [3.64, 2.83, 10.08], "Y96": [8.29, 11.86, 4.87], "Y97": [7.64, 6.74, 7.28], "Y98": [2.63, 3.6, 3.69], "Y99": [5.28, 8.99, 0.15], "Y100": [8.83, 2.24, 2.2], "Y101": [10.34, 5.51, 5.44], "Y102": [4.73, 1.3, 5.06], "Y103": [2.81, -0.21, 11.18], "Y104": [8.48, 10.14, 1.53], "Zr105": [9.95, 8.81, 4.38]}}, "gap_in_hse06_ev": 5.22, "gap_in_r2scan_ev": 4.22, "levels": [{"charges": "+1/0", "above_valence_edge_in_hse06_ev": 4.87, "below_conduction_edge_in_hse06_ev": 0.36, "above_valence_edge_in_r2scan_ev": 4.02}, {"charges": "0/−1", "above_valence_edge_in_hse06_ev": 5.02, "below_conduction_edge_in_hse06_ev": 0.2, "above_valence_edge_in_r2scan_ev": 4.29}], "vertical_levels": [{"from_charge": "0", "to_charge": "+1", "above_valence_edge_in_hse06_ev": 3.38, "below_conduction_edge_in_hse06_ev": 1.84}, {"from_charge": "−1", "to_charge": "0", "above_valence_edge_in_hse06_ev": 3.91, "below_conduction_edge_in_hse06_ev": 1.31}], "u_by_charge_in_hse06_ev": {"0": 0.15}, "gained_by_the_glass_itself_in_r2scan_ev": 0.02, "states_in_hse06": [{"charge": "+1", "unpaired_electrons": 0, "lowest_of_the_charges_tried_at_fermi_levels": "below 4.87 eV", "formation_energy_in_r2scan_ev": -1.8, "correction_included_in_hse06_ev": 0.09, "bonds_of_the_added_Zr": "O at 2.04, O at 2.07, O at 2.11, O at 2.13, O at 2.14, O at 2.64 Å", "unpaired_electrons_tried_in_either_method": [0], "starts": {"HSE06": 1, "r²SCAN": 9}, "largest_force_ev_per_angstrom": 0.016, "relaxed_positions_of_atoms_that_moved_over_0.15_angstrom": {"O6": [5.89, 9.0, 7.09], "O8": [3.07, 8.17, 4.18], "O19": [0.21, 8.69, 5.32], "O20": [8.14, 2.74, 9.45], "O26": [7.34, 2.67, 0.78], "O30": [8.18, 9.85, 3.88], "O44": [7.14, 5.38, 11.86], "O50": [6.6, 11.01, 0.59], "O59": [10.48, 9.29, 2.45], "Y70": [6.08, 5.16, 9.78], "Y76": [4.97, 0.42, 1.96], "Y85": [8.8, 4.46, -0.4], "Y92": [11.8, 0.38, 2.43]}}, {"charge": "0", "unpaired_electrons": 1, "carriers": "on or beside the defect", "lowest_of_the_charges_tried_at_fermi_levels": "above 4.87 eV and below 5.02 eV", "formation_energy_in_r2scan_ev": 2.22, "bonds_of_the_added_Zr": "O at 2.10, O at 2.12, O at 2.14, O at 2.16, O at 2.19 Å", "atoms_with_most_spin": [{"atom": "Zr105", "spin": 0.34}, {"atom": "Y69", "spin": 0.17, "from_the_added_atom_angstrom": 3.5, "bonds": "O at 2.21, O at 2.30, O at 2.31, O at 2.36, O at 2.39, O at 2.46 Å"}, {"atom": "Y104", "spin": 0.14, "from_the_added_atom_angstrom": 3.3, "bonds": "O at 2.21, O at 2.23, O at 2.29, O at 2.34, O at 2.35, O at 2.46 Å"}], "unpaired_electrons_tried_in_either_method": [1], "starts": {"HSE06": 2, "r²SCAN": 12}, "largest_force_ev_per_angstrom": 0.047, "relaxed_positions_of_atoms_that_moved_over_0.15_angstrom": {"O3": [8.42, 4.92, 6.4], "O8": [3.09, 8.12, 4.16], "O15": [9.31, 10.39, 6.47], "O19": [0.26, 8.66, 5.27], "O21": [9.17, 7.59, 5.86], "O26": [7.39, 2.7, 0.81], "O27": [11.16, 3.72, 6.62], "O30": [8.19, 10.01, 3.89], "O32": [11.59, 6.48, 7.01], "O44": [7.19, 5.41, 11.8], "O46": [1.84, 10.65, 3.34], "O50": [6.62, 11.04, 0.61], "O53": [10.05, 0.9, 3.75], "O55": [8.86, 1.84, 6.75], "O59": [10.72, 9.61, 2.45], "O63": [0.04, 1.42, 9.03], "Y64": [9.52, 3.75, 8.01], "Y65": [6.18, 9.49, 4.84], "Y76": [4.98, 0.4, 1.97], "Y77": [10.59, 8.4, 7.47], "Y82": [10.51, 11.91, 7.55], "Y85": [8.83, 4.45, -0.35], "Y86": [1.93, 1.7, 7.39], "Y89": [11.18, 2.46, 4.89], "Y92": [11.75, 0.27, 2.51], "Y96": [8.42, 11.95, 4.96], "Y100": [8.98, 2.24, 2.27], "Zr105": [9.88, 8.72, 4.16]}}, {"charge": "−1", "unpaired_electrons": 0, "carriers": "on or beside the defect", "lowest_of_the_charges_tried_at_fermi_levels": "above 5.02 eV", "formation_energy_in_r2scan_ev": 6.51, "correction_included_in_hse06_ev": 0.08, "bonds_of_the_added_Zr": "O at 2.08, O at 2.12, O at 2.13, O at 2.20, O at 2.54 Å", "other_minima": [{"uncorrected_energy_over_this_in_hse06_ev": -0.16, "unpaired_electrons": 2, "carriers": "some trapped elsewhere in the film"}, {"uncorrected_energy_over_this_in_hse06_ev": 0.1, "unpaired_electrons": 0}], "unpaired_electrons_tried_in_either_method": [0, 2], "starts": {"HSE06": 3, "r²SCAN": 18}, "largest_force_ev_per_angstrom": 0.04, "relaxed_positions_of_atoms_that_moved_over_0.15_angstrom": {"O3": [8.4, 4.94, 6.37], "O5": [8.95, -0.09, 9.4], "O13": [8.26, 5.63, 9.13], "O15": [9.3, 10.43, 6.52], "O21": [9.16, 7.61, 5.79], "O26": [7.37, 2.69, 0.83], "O27": [11.14, 3.72, 6.64], "O30": [8.18, 10.06, 3.87], "O32": [11.53, 6.47, 7.05], "O35": [9.91, 6.63, 3.43], "O38": [7.16, 8.34, 0.87], "O41": [-0.71, 4.18, 9.62], "O44": [7.16, 5.39, 11.77], "O46": [1.89, 10.69, 3.36], "O49": [0.16, 7.32, 9.66], "O50": [6.57, 11.04, 0.6], "O53": [10.06, 0.92, 3.77], "O55": [8.85, 1.86, 6.79], "O59": [10.84, 9.65, 2.46], "O63": [0.08, 1.38, 9.07], "Y64": [9.48, 3.79, 8.0], "Y65": [6.18, 9.51, 4.83], "Y69": [7.84, 6.74, 2.24], "Y70": [6.15, 5.1, 9.7], "Y74": [1.14, 5.45, 8.75], "Y76": [4.94, 0.41, 1.97], "Y77": [10.59, 8.45, 7.34], "Y82": [10.51, 11.93, 7.58], "Y85": [8.81, 4.44, -0.35], "Y86": [1.93, 1.7, 7.4], "Y89": [11.19, 2.48, 4.9], "Y92": [11.76, 0.26, 2.54], "Y96": [8.44, 11.96, 4.98], "Y100": [8.97, 2.22, 2.28], "Zr105": [9.79, 8.69, 3.97]}}]}